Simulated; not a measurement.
{"formula": "RbAg4Cl7", "space_group": "Immm", "property": "optical response and colour of a metal", "method": {"name": "r²SCAN+rVV10", "program": "dft", "known_error": "In our tests on 21 metals, its reflectance near 633 nm missed the measured one by 4 percentage points in the median, but by 19 to 28 in copper, TiN and AuAl₂, and in an earlier test by 38 in VN."}, "notes": ["The spectrum is that of independent particles, without local fields or spin–orbit coupling. The free electrons' damping isn't calculated, but taken as 0.1 eV. The transitions between bands are smeared by 0.1 eV, and their lifetimes, which would smooth peaks and dips, are left out.", "A reflectance is a flat surface's at normal incidence, and the colour is that of its mirror reflection in daylight. They and ε are means over polarisations. The film is free-standing and has that mean ε, and the sunlight is AM1.5G. The sphere is far smaller than the wavelength, and a value for a range is a mean over photon energy. The dip is the lowest clear local minimum from 390 to 750 nm, and its place is only rough.", "r²SCAN+rVV10 puts the filled d bands of Ag too high, so any transitions from them begin too low, in a true metal by some tenths of an eV.", "The lowest plasmon is taken as the first energy at which ε₁ rises through zero with an ε₂ under 2, or under 5 if that zero is sharp. The strongest peak of energy loss can lie far higher."], "caution": "Some of these results are doubtful; see the notes after them.", "values": {"unscreened_plasma_energy_of_free_electrons_eV": 2.67, "least_unscreened_plasma_energy_over_polarisations_eV": 0.22, "polarisation_of_plasmon_and_onset": "along a", "lowest_plasmon_eV": 1.98, "interband_onset_eV": null, "width_of_clear_window_above_plasmon_eV": 2.93, "reflectance_percent": {"450 nm": 2, "550 nm": 3, "633 nm": 18, "650 nm": 22}, "permittivity_at_633_nm": {"ε1": -0.01, "ε2": 0.97}, "dip_in_reflectance": {"wavelength_nm": 520, "reflectance_percent": 1}, "interband_ε2": {"0.5 eV": 12, "0.75 eV": 3.6, "1 eV": 6.6, "1.25 eV": 6.5, "1.5 eV": 2.1, "2 eV": 0.87, "3 eV": 0.15, "5 eV": 1.1}, "plasmonic_quality_−ε1/ε2_at_633_nm": 0.01, "colour_CIELAB": {"L*": 29, "a*": 33, "b*": 22, "C*": 40}, "sunlight_absorbed_by_an_opaque_piece_percent": 58, "daylight_through_a_10_nm_film_percent": 93, "width_of_hyperbolic_range_eV": 0.55, "absorption_of_a_small_sphere_in_water_um2_per_um3": {"400 to 700 nm": 7.4, "700 to 1350 nm": 39}, "mean_interband_ε2_from_800_to_2500_nm": 5.1}, "structure": {"cell": {"a": 5.238, "b": 5.258, "c": 20.662}, "sites": [["Rb", "2a", 0, 0, 0], ["Ag", "4i", 0, 0, 0.3809], ["Ag", "4j", 0.5, 0, 0.2491], ["Cl", "2c", 0.5, 0.5, 0], ["Cl", "4i", 0, 0, 0.2546], ["Cl", "4j", 0.5, 0, 0.1169], ["Cl", "4j", 0.5, 0, 0.3824]], "relaxed_in": "r²SCAN+rVV10", "starting_structure": "a calculated one from the Alexandria database"}, "ground_state": {"method": "r²SCAN+rVV10", "program": "dft", "energy_above_hull_meV_per_atom": 19, "magnetic_order": "none"}, "notes_on_the_results": {"notes": ["The free electrons' plasma energy is 2.67 eV (3.3 along a, 3.2 along b and 0.2 along c). The plasmon is given for light polarised along a, where the crystal conducts best. With the transitions between bands, the lowest plasmon lies at 1.98 eV, where that polarisation's ε₁ rises through zero and ε₂, with the free electrons' part, is 0.87. By axis, the lowest plasmons are: 1.98 eV along a, 1.93 eV along b and 1.98 eV along c.", "Up to 8 eV, the mean ε₂ of the transitions between bands has a local peak of 6.6 at 1.0 eV. For light polarised along a, the ε₂ of the transitions between bands is already over 1 at 0.3 eV, the lowest energy that is looked at, so no onset is given. But it falls under 1 higher up. Counting only energies below 5 eV, it stays there longest from 0.72 eV, and that stretch ends at 4.91 eV. It stays under 1 from the plasmon up to 4.91 eV, which is a clear window of 2.93 eV.", "At 633 nm, depending on the polarisation, it reflects 18% along a, 16% along b and 19% along c, a contrast of 3 points.", "Between 0.5 and 5 eV, a small sphere of it in water absorbs with its most prominent peak at 1.40 eV, where its cross-section for each volume is 109 μm² per μm³ and ε is −3.5 + 0.94i for the polarisation that absorbs most. The sphere's plasmon needs ε₁ near −3.5 and a small ε₂.", "From 0.3 eV, the lowest energy that is looked at, to 0.85 eV the crystal is hyperbolic: ε₁ is negative for one polarisation and positive for another, and in both larger in size than ε₂. The loss matters least at 0.64 eV, where ε is −33 + 6.2i along a, −32 + 6.0i along b and 14 + 6.2i along c. Its upper end is set by the positive ε₁, and just beyond it ε is 15 + 16i along c.", "Along the direction that has next to no free electrons, ε₁ is negative near 1.6 eV, just above a strong transition between bands. Local fields would move that resonance up, and its lifetime, which the smearing here gives no far tail, would weaken it. So a contrast, a colour or a hyperbolic range that rests on it is unreliable.", "The remaining notes are on the crystal's structure and ground state.", "The crystal's structure is within 0.1 Å of space group I4/mmm.", "The crystal's relaxation began in space group Imm2 with 12 atoms in the primitive cell, and ended within 0.03 Å of the higher symmetry of space group Immm.", "By the formula's charges, there are holes on its Ag or its anions, which r²SCAN+rVV10 may spread too far. So the real crystal may have moments or a gap, as most other salts with such holes do in our calculations."]}, "run_times": {"this_property": ["r²SCAN+rVV10 single point with independent-particle optics (12 atoms, 243 k-points, 148 bands, k·p interpolation between the k-points): 81 s on 16 vCPUs (Intel Xeon)."]}}